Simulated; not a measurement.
{"formula": "Cs2Cu2SeS", "space_group": "Amm2", "property": "spin–orbit splittings at the band edges", "method": {"name": "r²SCAN with spin–orbit coupling", "program": "dft", "known_error": "In our tests on 11 semiconductors with no atom heavier than tellurium, r²SCAN's split-off energies were typically 5% under the measured ones (in Carrier and Wei, arXiv:cond-mat/0403409), while its gaps are usually too narrow, and its spin splittings have had only one test against measurement (Sakano et al., arXiv:1205.3005)."}, "notes": ["The bands, and so the gap, were made self-consistent with spin–orbit coupling, with no atom moved.", "The remaining notes are on the crystal's structure and ground state.", "r²SCAN+rVV10 puts Cu's and Ag's filled d levels too high, so such a compound's gap is typically 0.6 to 1.1 eV too narrow, and can close."], "values": {"r²SCAN_gap_without_the_coupling_eV": 1.74, "r²SCAN_gap_with_the_coupling_eV": 1.73, "valence_top_at": "Γ", "conduction_bottom_at": "Γ", "valence_spin_splitting_meV": 0, "valence_spin_splitting_coefficient_α_eV_Å": "under 0.05", "conduction_spin_splitting_meV": 0, "conduction_spin_splitting_coefficient_α_eV_Å": "under 0.05"}, "structure": {"cell": {"a": 5.07, "b": 5.353, "c": 15.064}, "sites": [["Cs", "2a", 0, 0, 0], ["Cs", "2b", 0.5, 0, 0.2912], ["Cu", "4c", 0.2515, 0, 0.6381], ["Se", "2a", 0, 0, 0.7624], ["S", "2b", 0.5, 0, 0.5231]], "relaxed_in": "r²SCAN+rVV10", "starting_structure": "a guess, made by putting other elements into another crystal's structure, and relaxing or resizing it with learned potentials"}, "ground_state": {"method": "r²SCAN+rVV10", "program": "dft", "energy_above_hull_meV_per_atom": 2, "magnetic_order": "none"}, "notes_on_the_results": {"notes": ["Without the coupling, neither edge is a threefold level that lies clear of the other bands, so no split-off energy is given.", "Spins at the valence edge: the band's two branches lie within 1 meV of each other. Near Γ they have no splitting that is linear in k, or one with a coefficient under 0.05 eV Å. The fit gives about 0.048, which is too small to be resolved here.", "Spins at the conduction edge: the band's two branches lie within 1 meV of each other. Near Γ they have no splitting that is linear in k, or one with a coefficient under 0.05 eV Å. The fit gives about 0.023, which is too small to be resolved here."]}, "run_times": {"this_property": ["r²SCAN single point, 2 runs (6 atoms): 6 s (48 k-points) and 10 s (200 k-points) on 4 vCPUs (AMD EPYC).", "r²SCAN single point with band energies, 2 runs (6 atoms, 48 k-points): 7 s (bands at 4 k-points) and 16 s (bands at 63 k-points) on 4 vCPUs (AMD EPYC).", "r²SCAN+SOC single point with band energies (6 atoms, 48 k-points, with a search for the band edges over many further k-points): 11 s on 16 vCPUs (AMD EPYC).", "Together these used 5.5 vCPU-minutes."]}}